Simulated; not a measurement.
{"material": "amorphous SiO₂/largely crystalline HfO₂ with an oxide layer of 75% Dy and 25% Sn", "family": "dipole layers between amorphous silica and largely crystalline hafnia", "design": {"dopant": "Dy", "codopant": "Sn", "share": 25}, "added_cations_1e14_per_cm2": {"Dy": 5.44, "Sn": 1.81}, "method": "Learned potentials made this structure. NEP89 quenched the two films, and PET-MAD relaxed them, and then, with every mass set to 25 u, melted the middle of the stack at 5000 K, held it at 3200 K for 4.5 ps, cooled it to 1400 K in 9 ps and then to 100 K, and relaxed it. r²SCAN in our DFT code at 500 eV (PAW, Γ point, dipole correction) then relaxed it for up to 12 steps, towards 0.12 eV/Å. Atoms tagged 0 stayed where the potentials put them, and those tagged 2 moved as one body. The undoped stacks' and crystalline oxides' values were calculated beforehand in our DFT code, with the same PAW files. A threshold shift is the vacuum step of a blank, which is the same stack with a layer of HfO₂, less this stack's. The learned potential is poor for open 4f shells, so it melted Y in place of Dy, and only the DFT relaxation tells the two apart. There Dy is trivalent, with its 4f electrons held in the core, so their levels are left out of the gap.", "check_against_measurements": "This method missed its check: for six elements, differences between mean shifts were 0.32 V off, where 0.25 was allowed and predicting no change gives 0.44. That supports a large change's direction, and not its size. The other quantities are unchecked. Measured with Dy alone, in other stacks: about −0.25 V from a 1 nm cap, of which an unknown share reached the interface (Van Elshocht et al., Journal of Vacuum Science and Technology B 27, 209, 2009). No measured shift was compared for Sn.", "limits": "There is no silicon channel, gate metal or fixed charge, and the layer was put at the interface by hand. The potentials have no explicit long-range electrostatics. PET-MAD's energies favour large dipoles more than r²SCAN's do, so it probably exaggerates differences between layers. The slab's free faces can set its gap. The melt's height is fixed by an assumed volume for each oxide, which the added thickness mostly repeats.", "note": "This is one small glass. Its step scatters from glass to glass by 0.6 to 1.2 V, depending on the layer, so only the mean of many is a prediction. A state's shares are as our DFT code divides it among the atoms, and another division would give other shares.", "caution": "Some of these results are doubtful; see the notes after them.", "zero_of_the_shifts": "The blank only adds HfO₂ to HfO₂, which should shift nothing, yet its vacuum step lies 0.26 ± 0.05 V from that of the stack with no layer, for an unknown cause. So the zero of these shifts is unsure by about that much, and those from the blank were mostly more negative than the measured ones. This layer's mean shift is negative from the blank and positive from the stack with no layer, so the calculation doesn't show which way it moves a threshold.", "threshold_shift_of_all_cells_V": {"mean": -0.245, "standard_error": 0.073, "cells": 123, "mean_from_the_stack_with_no_layer": 0.01}, "r2SCAN": {"vacuum_step_hafnia_less_silica_eV": -1.349, "slab_gap_eV": 3.519, "highest_filled_state_shares": {"Si": 0.0, "O": 0.92, "Hf": 0.05, "Dy": 0.03, "Sn": 0.0}, "lowest_empty_state_shares": {"Si": 0.01, "O": 0.53, "Hf": 0.16, "Dy": 0.03, "Sn": 0.27}, "threshold_shift_V": -0.673, "largest_force_left_eV_per_angstrom": 0.076, "dopants": {"Dy": {"effective_coordination_number": 5.25, "oxygen_bond_angstrom": 2.28, "share_of_its_oxygens_on_Si": 0.46, "share_of_its_oxygens_on_Hf": 0.58}, "Sn": {"effective_coordination_number": 4.89, "oxygen_bond_angstrom": 2.038, "share_of_its_oxygens_on_Si": 0.2, "share_of_its_oxygens_on_Hf": 0.7}}, "Si_O_Si_bridges": 39, "oxygens_on_one_Si": 18, "O_O_bonds": 0}, "structure_from_the_learned_potentials": {"cell_angstrom": [10.5, 10.5, 29.0], "elements": "Si O Si O Si O Si Si O O O Si O Si O O O Si O O O O Si O Si O O O O Si O O O O O O Si Si Si Si Si O O O O O Si O O O O O O O O O Si O O O Si Si O O O Si O Si O O Si Si O O Hf Hf O O Hf O Hf O O O O Hf Hf O Hf O Hf O O Hf O O O O O Hf O Hf O O O O Hf O O O O Hf O O Hf O O Hf Hf O O Hf O Hf Hf O Hf O O O Hf O O O Hf O O O O O O Hf Hf O O Dy Dy Sn O O Dy O O O O O Sn O O O O Dy Dy Dy O", "tags": "010100001111110111111101100110010010111010000111100000100001010011010010121221122121122112221112211121211111221211112211122212121221221222121222111111111111111111111", "positions_angstrom": [[3.743, 9.258, 7.15], [5.454, 2.682, 10.814], [0.996, 9.025, 6.309], [1.213, 3.708, 12.939], [5.669, 6.847, 7.316], [3.729, 0.395, 7.364], [1.188, 6.043, 5.989], [9.689, 3.949, 5.758], [5.445, 0.903, 14.121], [1.325, 9.156, 10.548], [7.691, 6.326, 13.606], [8.793, 1.07, 9.253], [1.918, 6.84, 9.722], [3.186, 5.986, 10.363], [6.398, 7.084, 8.741], [7.692, 6.43, 10.984], [3.908, 3.671, 13.309], [6.727, 6.517, 12.312], [0.16, 4.663, 9.848], [8.347, 10.351, 10.152], [5.756, 5.209, 12.277], [8.077, 4.174, 16.28], [3.985, 4.706, 6.111], [7.427, 1.598, 12.326], [2.552, 4.537, 13.138], [5.349, 4.508, 5.185], [6.988, 3.467, 7.019], [8.953, 2.329, 10.323], [10.285, 10.379, 15.393], [10.188, 5.199, 8.424], [9.614, 4.097, 7.385], [0.568, 7.44, 12.584], [8.946, 6.193, 8.708], [3.477, 3.138, 6.349], [2.517, 5.493, 11.779], [4.702, 2.614, 8.431], [5.285, 4.447, 13.631], [4.553, 8.32, 11.532], [5.17, 3.689, 9.622], [4.295, 1.884, 7.046], [6.775, 1.732, 13.858], [2.595, 9.152, 6.001], [4.532, 5.652, 7.361], [8.241, 4.316, 5.053], [0.747, 9.041, 7.919], [3.839, 4.654, 9.741], [1.54, 8.686, 12.123], [4.386, 7.035, 10.543], [1.152, 9.741, 13.284], [8.18, 1.117, 6.014], [0.695, 7.567, 5.642], [9.844, 1.242, 8.024], [0.072, 10.287, 5.82], [0.232, 5.026, 5.172], [10.135, 1.405, 12.563], [2.716, 5.594, 5.586], [6.854, 4.629, 5.867], [5.634, 1.477, 6.234], [7.288, 1.22, 8.425], [6.489, 3.382, 14.035], [9.772, 1.103, 6.372], [8.939, 2.264, 11.957], [5.046, 8.304, 6.814], [3.22, 8.6, 8.543], [6.555, 4.617, 9.381], [7.43, 6.016, 9.412], [6.85, 6.189, 6.377], [1.728, 8.407, 9.155], [0.929, 5.877, 7.6], [10.278, 2.436, 5.574], [8.079, 3.088, 17.494], [7.044, 1.832, 6.929], [1.657, 7.115, 16.329], [3.022, 3.121, 21.935], [3.679, 6.565, 15.731], [1.773, 6.613, 23.521], [5.876, 4.867, 23.945], [7.376, 3.699, 18.828], [8.357, 0.062, 16.195], [0.627, 4.864, 23.947], [1.774, 3.115, 23.521], [4.359, 1.24, 20.326], [8.271, 3.114, 21.935], [9.508, 0.006, 17.938], [7.018, 9.327, 18.511], [9.685, 8.363, 22.417], [7.023, 3.115, 23.522], [10.065, 5.672, 14.76], [3.229, 4.3, 18.601], [0.629, 8.364, 23.941], [4.436, 8.367, 22.417], [5.55, 10.117, 22.131], [4.833, 4.838, 20.156], [5.105, 6.751, 19.348], [4.751, 8.558, 20.123], [0.629, 1.365, 23.944], [8.27, 6.618, 21.934], [5.164, 5.543, 14.793], [9.679, 2.896, 17.869], [8.424, 4.679, 14.403], [3.07, 4.868, 23.893], [1.495, 7.604, 18.492], [0.299, 6.612, 22.131], [3.176, 4.722, 16.729], [1.39, 8.289, 20.284], [4.399, 10.497, 17.506], [8.523, 10.323, 19.661], [9.192, 8.497, 20.284], [0.301, 3.115, 22.131], [3.02, 10.114, 21.933], [9.863, 1.25, 20.325], [9.686, 4.863, 22.418], [9.684, 4.816, 20.326], [7.483, 1.635, 17.174], [4.401, 10.293, 15.536], [1.262, 4.421, 18.541], [8.32, 1.369, 23.893], [1.772, 10.114, 23.518], [6.99, 7.987, 17.006], [5.166, 7.036, 17.286], [3.952, 8.441, 15.168], [9.686, 1.366, 22.417], [5.878, 1.365, 23.946], [7.022, 6.616, 23.52], [5.876, 2.911, 19.833], [3.071, 8.365, 23.892], [8.912, 6.584, 19.733], [3.07, 1.367, 23.886], [6.858, 1.037, 19.853], [8.317, 4.866, 23.89], [4.436, 4.866, 22.418], [3.181, 6.394, 18.836], [8.321, 8.366, 23.893], [8.27, 10.117, 21.936], [0.107, 3.106, 19.575], [5.55, 3.116, 22.132], [3.021, 6.616, 21.934], [5.879, 8.368, 23.944], [8.088, 1.379, 14.699], [0.297, 10.114, 22.131], [3.13, 8.362, 12.329], [4.438, 1.365, 22.415], [7.024, 10.116, 23.522], [5.55, 6.617, 22.13], [1.624, 1.865, 19.021], [6.261, 0.713, 10.529], [0.984, 4.659, 16.167], [5.304, 10.34, 19.22], [8.72, 8.286, 16.087], [8.944, 3.795, 12.607], [0.115, 5.32, 11.818], [10.171, 6.802, 18.279], [6.491, 9.589, 15.935], [7.133, 6.692, 18.857], [2.547, 0.643, 15.269], [5.856, 7.873, 12.444], [0.861, 1.118, 14.08], [0.684, 2.578, 15.501], [4.649, 2.933, 18.369], [2.415, 5.564, 14.385], [4.871, 9.706, 10.845], [1.71, 10.367, 20.156], [0.163, 7.993, 14.891], [1.064, 0.867, 17.084], [1.749, 9.542, 18.058]]}, "structure_after_r2SCAN": {"cell_angstrom": [10.5, 10.5, 29.0], "elements": "Si O Si O Si O Si Si O O O Si O Si O O O Si O O O O Si O Si O O O O Si O O O O O O Si Si Si Si Si O O O O O Si O O O O O O O O O Si O O O Si Si O O O Si O Si O O Si Si O O Hf Hf O O Hf O Hf O O O O Hf Hf O Hf O Hf O O Hf O O O O O Hf O Hf O O O O Hf O O O O Hf O O Hf O O Hf Hf O O Hf O Hf Hf O Hf O O O Hf O O O Hf O O O O O O Hf Hf O O Dy Dy Sn O O Dy O O O O O Sn O O O O Dy Dy Dy O", "tags": "010100001111110111111101100110010010111010000111100000100001010011010010121221122121122112221112211121211111221211112211122212121221221222121222111111111111111111111", "positions_angstrom": [[3.743, 9.258, 7.15], [5.473, 2.688, 10.81], [0.996, 9.025, 6.309], [1.276, 3.672, 12.87], [5.669, 6.847, 7.316], [3.729, 0.395, 7.364], [1.188, 6.043, 5.989], [9.689, 3.949, 5.758], [5.496, 0.936, 14.059], [1.334, 9.166, 10.532], [7.709, 6.334, 13.585], [8.792, 1.066, 9.242], [1.928, 6.84, 9.72], [3.21, 5.993, 10.343], [6.398, 7.084, 8.741], [7.705, 6.454, 10.966], [3.966, 3.65, 13.265], [6.747, 6.53, 12.29], [0.169, 4.669, 9.844], [8.36, 10.348, 10.144], [5.785, 5.217, 12.225], [8.15, 4.232, 16.234], [3.985, 4.706, 6.111], [7.477, 1.617, 12.293], [2.604, 4.506, 13.097], [5.349, 4.508, 5.185], [6.988, 3.467, 7.019], [8.972, 2.334, 10.286], [10.313, 10.409, 15.336], [10.188, 5.199, 8.424], [9.614, 4.097, 7.385], [0.597, 7.445, 12.56], [8.946, 6.193, 8.708], [3.477, 3.138, 6.349], [2.561, 5.496, 11.765], [4.702, 2.614, 8.431], [5.328, 4.453, 13.579], [4.57, 8.328, 11.511], [5.186, 3.69, 9.618], [4.295, 1.884, 7.046], [6.827, 1.767, 13.817], [2.595, 9.152, 6.001], [4.532, 5.652, 7.361], [8.241, 4.316, 5.053], [0.747, 9.041, 7.919], [3.858, 4.657, 9.727], [1.562, 8.69, 12.098], [4.406, 7.046, 10.52], [1.175, 9.752, 13.248], [8.18, 1.117, 6.014], [0.695, 7.567, 5.642], [9.844, 1.242, 8.024], [0.072, 10.287, 5.82], [0.232, 5.026, 5.172], [10.181, 1.398, 12.504], [2.716, 5.594, 5.586], [6.854, 4.629, 5.867], [5.634, 1.477, 6.234], [7.288, 1.22, 8.425], [6.543, 3.411, 13.996], [9.772, 1.103, 6.372], [8.988, 2.269, 11.915], [5.046, 8.304, 6.814], [3.22, 8.6, 8.543], [6.566, 4.618, 9.366], [7.436, 6.017, 9.406], [6.85, 6.189, 6.377], [1.729, 8.406, 9.149], [0.929, 5.877, 7.6], [10.278, 2.436, 5.574], [8.147, 3.137, 17.436], [7.044, 1.832, 6.929], [1.712, 7.139, 16.243], [3.146, 3.191, 21.852], [3.729, 6.597, 15.664], [1.898, 6.683, 23.438], [6.001, 4.938, 23.862], [7.465, 3.765, 18.775], [8.393, 0.109, 16.154], [0.751, 4.934, 23.864], [1.898, 3.186, 23.438], [4.466, 1.302, 20.236], [8.396, 3.185, 21.852], [9.587, 0.076, 17.865], [7.13, 9.412, 18.39], [9.81, 8.434, 22.334], [7.148, 3.186, 23.438], [10.123, 5.693, 14.658], [3.279, 4.349, 18.537], [0.754, 8.434, 23.858], [4.56, 8.438, 22.334], [5.675, 10.187, 22.048], [4.918, 4.897, 20.082], [5.171, 6.805, 19.267], [4.865, 8.625, 20.033], [0.753, 1.436, 23.861], [8.395, 6.689, 21.851], [5.189, 5.562, 14.727], [9.742, 2.916, 17.8], [8.482, 4.694, 14.348], [3.194, 4.939, 23.81], [1.573, 7.675, 18.411], [0.424, 6.682, 22.048], [3.237, 4.771, 16.678], [1.502, 8.363, 20.203], [4.472, 10.53, 17.448], [8.621, 10.38, 19.588], [9.285, 8.558, 20.203], [0.426, 3.186, 22.048], [3.144, 10.185, 21.85], [9.988, 1.294, 20.243], [9.811, 4.934, 22.335], [9.795, 4.897, 20.242], [7.52, 1.694, 17.12], [4.454, 10.332, 15.481], [1.308, 4.474, 18.43], [8.445, 1.439, 23.81], [1.897, 10.184, 23.435], [7.028, 8.021, 16.909], [5.211, 7.058, 17.214], [4.026, 8.477, 15.12], [9.811, 1.436, 22.334], [6.002, 1.436, 23.863], [7.146, 6.687, 23.437], [5.942, 2.979, 19.748], [3.195, 8.436, 23.808], [8.978, 6.651, 19.65], [3.194, 1.438, 23.803], [6.962, 1.106, 19.787], [8.442, 4.937, 23.806], [4.56, 4.937, 22.335], [3.239, 6.45, 18.772], [8.446, 8.436, 23.81], [8.394, 10.188, 21.852], [0.173, 3.175, 19.496], [5.674, 3.186, 22.049], [3.145, 6.686, 21.851], [6.003, 8.439, 23.861], [8.141, 1.436, 14.662], [0.422, 10.185, 22.048], [3.148, 8.359, 12.309], [4.562, 1.436, 22.332], [7.148, 10.186, 23.439], [5.674, 6.688, 22.047], [1.719, 1.957, 18.94], [6.282, 0.718, 10.541], [1.053, 4.697, 16.086], [5.422, 10.406, 19.135], [8.764, 8.3, 16.024], [9.005, 3.798, 12.566], [0.176, 5.328, 11.819], [10.244, 6.889, 18.218], [6.543, 9.632, 15.851], [7.195, 6.786, 18.779], [2.585, 0.661, 15.214], [5.868, 7.881, 12.429], [0.896, 1.128, 14.035], [0.732, 2.613, 15.426], [4.733, 3.014, 18.279], [2.451, 5.524, 14.348], [4.87, 9.72, 10.828], [1.83, 10.442, 20.072], [0.187, 8.031, 14.834], [1.1, 0.933, 17.03], [1.817, 9.605, 17.965]]}, "notes_on_the_results": {"known_limit": "Where our DFT code holds a lanthanide's 4f shell in the core, it uses pslibrary's PAW files with an added f projector. That projector was set by agreement with VASP, so a repeat in VASP isn't wholly independent. "}, "run_times": ["melt and quench of 2 cells with the learned potential PET-MAD, 64 runs (165 atoms): 2,145 to 5,283 s each on 4 vCPUs (AMD EPYC, Intel Xeon).", "r²SCAN relaxation in our DFT code, 126 runs (165 atoms): 118 to 1,327 s each on 16 vCPUs (AMD EPYC, Intel Xeon).", "HSE06 single point in our DFT code, 4 runs (165 atoms): 868 to 1,175 s each on 16 vCPUs (AMD EPYC, Intel Xeon)."]}